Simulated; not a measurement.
{"formula": "CsSr2Cl5", "space_group": "Immm", "property": "effective masses", "method": {"name": "r²SCAN+rVV10 without spin–orbit coupling or phonons, as the bare bands' conductivity masses, averaged over each edge's carriers at 300 K", "program": "The DFT code and BoltzTraP2 26.3.1", "known_error": "We have no test on bands as narrow as its holes', whose masses depend strongly on the functional, and whose real carriers often hop as small polarons, while in our tests the electrons' masses of 12 semiconductors were 8% off HSE06's."}, "notes": ["A carrier's mass is the harmonic mean over directions.", "The distance to the next band is the least at one k-point, among the states within 0.1 eV of the edge.", "Coordinates of k are in the reciprocal axes of the conventional cell.", "The remaining notes are on the crystal's structure and ground state.", "The gap of a halide in r²SCAN+rVV10 is typically 25 to 35% too narrow, by our tests."], "caution": "Some of these results are doubtful; see the notes after them.", "structure": {"cell": {"a": 4.407, "b": 7.285, "c": 15.278}, "sites": [["Cs", "2a", 0, 0, 0], ["Sr", "4j", 0.5, 0, 0.3152], ["Cl", "2d", 0.5, 0, 0.5], ["Cl", "8l", 0, 0.2617, 0.3431]], "relaxed_in": "r²SCAN+rVV10", "starting_structure": "a calculated one from the Alexandria database"}, "values": {"electron_mass_mₑ": 0.78, "electron_masses_by_direction_mₑ": {"along a": 0.64, "along c": 0.84, "along b": 0.92}, "electron_density_of_states_mass_mₑ": 0.78, "effective_density_of_conduction_states_at_300_K_per_cm3": 1.7e+19, "conduction_bottom_at": "zone-boundary point k = (0, 0, 1)", "distance_to_the_next_conduction_band_eV": 0.61, "hole_mass_mₑ": 12, "hole_masses_by_direction_mₑ": {"along a": 5.6, "along c": 24, "along b": 38}, "hole_density_of_states_mass_mₑ": 11, "effective_density_of_valence_states_at_300_K_per_cm3": 9.4e+20, "valence_top_at": "Γ", "distance_to_the_next_valence_band_eV": 0.13}, "ground_state": {"method": "r²SCAN+rVV10", "program": "dft", "energy_above_hull_meV_per_atom": 28, "magnetic_order": "none"}, "notes_on_the_results": {"notes": ["HSE06 puts the conduction bottom at Γ, so the electrons' masses may differ from these.", "The remaining notes are on the crystal's structure and ground state.", "The crystal lies 28 meV per atom above another structure of this formula, one built by analogy with a form of TlSr₂Cl₅, in space group P2_1/c."]}, "run_times": {"this_property": ["r²SCAN+rVV10 single point with band energies, 2 runs (8 atoms, 48 k-points): 6 s (bands at 1 k-point) and 11 s (bands at 48 k-points) on 4 vCPUs (AMD EPYC).", "r²SCAN+rVV10 single point with band energies, 4 runs (8 atoms, 48 k-points): from 5 s (bands at 183 k-points) to 10 s (bands at 320 k-points) on 16 vCPUs (AMD EPYC), summing to 29 s.", "BoltzTraP2, band interpolation and Boltzmann transport (8 atoms, 5 bands, 325 irreducible k-points): 5 s on 4 vCPUs (Intel Xeon).", "Together these used 9.2 vCPU-minutes."]}}